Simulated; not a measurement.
{"formula": "Ba3MgPa2O9", "space_group": "P-3m1", "property": "refractive index and optical absorption", "method": {"name": "r²SCAN with spin–orbit coupling, by independent particles, with the shift that would give HSE06's gap without the coupling, and without excitons, local fields or phonons", "program": "dft", "known_error": "In our tests it missed 15 measured gaps of compounds of Tl, Pb or Bi by 0.4 eV on average, mostly too low, and eight refractive indices were 4% too high."}, "notes": ["Each transition is smeared by 0.1 eV, which limits how well an onset is placed.", "r²SCAN misplaces the f levels of Pa, so the transitions from or to them are unreliable.", "The remaining notes are on the crystal's structure and ground state.", "Few compounds of Pa have been made, so a missing competing phase is likelier than usual.", "Where empty 5f levels set the gap, that in r²SCAN can be far narrower than a hybrid functional's, and we haven't tested it against measurement.", "With spin–orbit coupling a gap in r²SCAN is usually too narrow, so it needn't be nearer the real one than the gap without."], "structure": {"cell": {"a": 6.074, "c": 7.519}, "sites": [["Ba", "1a", 0, 0, 0], ["Ba", "2d", "1/3", "2/3", 0.3501], ["Mg", "1b", 0, 0, 0.5], ["Pa", "2d", "1/3", "2/3", 0.8198], ["O", "3e", 0.5, 0, 0], ["O", "6i", 0.1656, 0.8344, 0.6634]], "relaxed_in": "r²SCAN", "starting_structure": "a calculated one from the Alexandria database"}, "values": {"refractive_index_at_long_wavelengths": 1.95, "electronic_permittivity": 3.79, "refractive_index_at_589_nm": 1.98, "refractive_index_at_589_nm_by_polarisation": {"across c": 1.97, "along c": 1.99}, "birefringence_at_long_wavelengths": 0.015, "birefringence_at_589_nm": 0.016, "abbe_number": 43, "onset_of_direct_absorption_at_1_per_μm_eV": 5.31, "onset_above_band_gap_eV": 0.6, "onset_of_direct_absorption_at_10_per_μm_eV": 6.04, "direct_absorption_at_589_nm_per_μm": 0, "efficiency_of_an_ideal_solar_cell_0.5_μm_thick_by_direct_absorption_percent": 0.0}, "ground_state": {"method": "r²SCAN", "program": "dft", "energy_above_hull_meV_per_atom": 11, "magnetic_order": "none"}, "notes_on_the_results": {"notes": ["Every transition is moved up by 1.57 eV, which without the coupling would make the least direct gap 5.19 eV, as in HSE06. The coupling narrows r²SCAN's least direct gap by 0.43 eV, to 3.19 eV, which the shift makes 4.76 eV. It narrows r²SCAN's band gap by 0.32 eV, and the same change turns the 5.04 eV in HSE06 into 4.71 eV.", "Direct absorption that is under 1 per μm, but can still matter in a thick piece, begins at the least direct gap of 4.76 eV.", "Some polarisation reaches 1 per μm at 5.03 eV, and at 5.42 eV all of them do, a spread of 0.38 eV. By axis, it is first reached at 5.42 eV across c and 5.03 eV along c. In between, the strongest absorption falls back to 1.4 per μm, at 5.24 eV.", "Up to 12 eV, the mean ε₂, smoothed by 0.1 eV, has a peak of 6.8 at 9.4 eV.", "Without the coupling, by the same functional and shift, absorption would reach 1 per μm at 5.59 eV, which is 0.55 eV above its band gap of 5.04 eV; the spread between polarisations would be 0.12 eV; the index at 589 nm would be 1.98; the Abbe number would be 43.1; a film's efficiency would be 0.0%."]}, "run_times": {"this_property": ["HSE06 single point with band energies (15 atoms, 18 k-points, bands at 3 k-points): 31 s on 16 vCPUs (AMD EPYC).", "r²SCAN+SOC single point with band energies (15 atoms, 36 k-points, with a search for the band edges over many further k-points): 19 s on 16 vCPUs (Intel Xeon).", "r²SCAN+SOC single point with independent-particle optics (15 atoms, 100 k-points, 6,400-point k-mesh for the optics, 178 empty bands): 68 min on 32 vCPUs (Intel Xeon).", "r²SCAN single point with independent-particle optics (15 atoms, 100 k-points, 6,400-point k-mesh for the optics, 149 bands): 65 s on 16 vCPUs (AMD EPYC).", "r²SCAN single point with independent-particle optics (15 atoms, 100 k-points, 149 bands, k·p interpolation between the k-points): 36 s on 4 vCPUs (AMD EPYC).", "Together these used 37 vCPU-hours."]}}